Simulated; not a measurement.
{"formula": "Yb3GaC", "space_group": "Pm-3m", "property": "optical response and colour of a metal", "method": {"name": "r²SCAN", "program": "dft", "known_error": "In our tests on 21 metals, its reflectance near 633 nm missed the measured one by 4 percentage points in the median, but by 19 to 28 in copper, TiN and AuAl₂, and in an earlier test by 38 in VN."}, "notes": ["The spectrum is that of independent particles, without local fields or spin–orbit coupling. The free electrons' damping isn't calculated, but taken as 0.1 eV. The transitions between bands are smeared by 0.1 eV, and their lifetimes, which would smooth peaks and dips, are left out.", "A reflectance is a flat surface's at normal incidence, and the colour is that of its mirror reflection in daylight. They and ε are means over polarisations. The film is free-standing and has that mean ε, and the sunlight is AM1.5G. The sphere is far smaller than the wavelength, and a value for a range is a mean over photon energy. The dip is the lowest clear local minimum from 390 to 750 nm, and its place is only rough.", "These are the figures of the magnetic order that is given, and can change much with that order. The plasma energy and colour can be far off if the moments are false. Correlation, which makes the electrons of a narrow f band heavier, is left out, so the real plasma energies are probably lower. r²SCAN misplaces the f levels of Yb, so the transitions from or to them are unreliable.", "The lowest plasmon is taken as the first energy at which ε₁ rises through zero with an ε₂ under 2, or under 5 if that zero is sharp. The strongest peak of energy loss can lie far higher.", "The remaining notes are on the crystal's structure and ground state.", "r²SCAN binds trivalent Yb too weakly, by about 0.6 eV for each Yb atom beyond its usual error, and divalent YbCl₂ by 0.4, in our tests against measurement. It also puts Yb's filled 4f levels too high, which narrows the gap of a compound of divalent Yb or closes it."], "caution": "The crystal's structure or ground state is in some doubt; see the notes after the results.", "structure": {"cell": {"a": 4.813}, "sites": [["Yb", "3c", 0, 0.5, 0.5], ["Ga", "1a", 0, 0, 0], ["C", "1b", 0.5, 0.5, 0.5]], "relaxed_in": "r²SCAN", "starting_structure": "a calculated one from the Materials Project"}, "values": {"unscreened_plasma_energy_of_free_electrons_eV": 2.65, "lowest_plasmon_eV": 7.23, "interband_onset_eV": null, "reflectance_percent": {"450 nm": 37, "550 nm": 36, "633 nm": 39, "650 nm": 38}, "permittivity_at_633_nm": {"ε1": 4.7, "ε2": 11}, "dip_in_reflectance": {"wavelength_nm": 720, "reflectance_percent": 32}, "interband_ε2": {"0.5 eV": 80, "0.75 eV": 32, "1 eV": 12, "1.25 eV": 7.6, "1.5 eV": 8.1, "2 eV": 11, "3 eV": 11, "5 eV": 4.8}, "colour_CIELAB": {"L*": 67, "a*": 3, "b*": 0, "C*": 3}, "sunlight_absorbed_by_an_opaque_piece_percent": 54, "daylight_through_a_10_nm_film_percent": 41, "absorption_of_a_small_sphere_in_water_um2_per_um3": {"400 to 700 nm": 16, "700 to 1350 nm": 12}, "mean_interband_ε2_from_800_to_2500_nm": 23}, "ground_state": {"method": "r²SCAN", "program": "dft", "energy_above_hull_meV_per_atom": 112, "magnetic_order": "ferromagnetic", "kind_of_order_is_decided_in_this_method": false}, "notes_on_the_results": {"notes": ["The mean ε₁ first rises through zero at 1.40 eV, but with an ε₂ of 8.0 that is too damped to count as a plasmon. The lowest zero that is sharp, or has little loss, is the plasmon at 7.23 eV.", "Up to 8 eV, the mean ε₂ of the transitions between bands has local peaks of 14 at 3.2 eV and 2.9 at 7.5 eV. It is already over 1 at 0.3 eV, the lowest energy that is looked at, so no onset is given. A clear window, in which it stays under 1 just above the plasmon, is looked for only where the plasmon lies under 5 eV.", "Between 0.5 and 5 eV, a small sphere of it in water absorbs with its most prominent peak at 1.29 eV, where its cross-section for each volume is 18 μm² per μm³ and ε is −2.7 + 7.7i. By 5 eV that cross-section has risen further, to 96. The sphere's plasmon needs ε₁ near −3.5 and a small ε₂.", "The remaining notes are on the crystal's structure and ground state.", "The magnetic order is undecided, since the lowest states are too close to rank with confidence. DFT often gives a metal weak moments that the real one lacks, so this one's may not be real.", "Spin–orbit coupling takes the ground state's density of states at the Fermi level from 2.21 to 3.07 per eV per atom. So large a change may come from a sharp peak, and is then unreliable."]}, "run_times": {"this_property": ["r²SCAN single point with independent-particle optics (5 atoms, 1,024 k-points, 47 empty bands, spin-polarised): 5.3 min on 4 vCPUs (AMD EPYC)."]}}